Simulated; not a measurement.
{"formula": "Na3Li3ZnF8", "space_group": "R-3m", "property": "orbital make-up of the electronic states", "method": {"name": "r²SCAN, with Löwdin's projections of the states", "program": "our DFT code", "known_error": "In our tests on 61 crystals, our DFT code and VASP agreed within 0.05 eV on a centre and 1 point on a share nine times in ten, but another choice of orbitals often changes a share by 10 to 60% of itself, and typically moves a centre by 0.1 eV, or by 0.3 for an early metal's d and 0.7 for a metal's p."}, "notes": ["Our DFT code projects the states on free atoms' orbitals, made orthogonal by Löwdin's method, and our own script averages over energy, so counts and shares are approximate.", "A shell's centre is the mean energy of the middle 80% of its filled states, over all its element's atoms, and its marks are the means around their 10% and 90% points. Its count includes its share of the bonds, so a formally empty shell has one too.", "What a shell has below the lowest energy that is counted, as in the 2s bands of N, O and F, is left out, so its count can be short.", "In our tests against measurement (in arXiv:1505.05245 and arXiv:2007.11150), r²SCAN put the d states of Zn and Cd 1.6 to 3.2 eV too high.", "Energies are from the valence-band top, and states are counted down to −12 eV, or −17 for Zn 3d. A shell may have gaps between its marks, so its centre is a mean and needn't be a level. Weight in a distant band can pull a mark far out, and the centre too.", "The shares of the highest filled and the lowest empty state are means over any states that are degenerate with them. Those within 0.3 eV can differ, since a flatter band nearby can outweigh that state.", "The remaining notes are on the crystal's structure and ground state.", "The gap of a halide in r²SCAN is typically 25 to 35% too narrow, by our tests."], "caution": "Some of these results are doubtful; see the notes after them.", "values": {"filled_shells": {"Zn 3d": {"electrons_per_atom": 10.0, "centre_eV": -2.82, "lower_mark_eV": -4.0, "upper_mark_eV": -0.3}, "F 2p": {"electrons_per_atom": 5.8, "centre_eV": -2.12, "lower_mark_eV": -3.7, "upper_mark_eV": -1.1}}, "shares_within_0.3_eV_of_the_valence_band_top_percent": {"F 2p": 62, "Zn 3d": 37, "the rest": 1}, "shares_within_0.3_eV_of_the_conduction_band_bottom_percent": {"F 2p": 5, "the rest": 95}, "shares_of_the_highest_filled_state_percent": {"F 2p": 64, "Zn 3d": 36, "the rest": 1}, "shares_of_the_lowest_empty_state_percent": {"F 2p": 4, "the rest": 96}}, "structure": {"cell": {"a": 6.014, "c": 15.578}, "sites": [["Na", "9d", 0.5, 0, 0.5], ["Li", "9e", 0.5, 0, 0], ["Zn", "3a", 0, 0, 0], ["F", "6c", 0, 0, 0.2595], ["F", "18h", 0.1618, 0.8382, 0.0711]], "relaxed_in": "r²SCAN", "starting_structure": "a calculated one from the Alexandria database"}, "ground_state": {"method": "r²SCAN", "program": "our DFT code", "energy_above_hull_meV_per_atom": 46, "magnetic_order": "none"}, "notes_on_the_results": {"notes": ["The rest of the states lies in shells that aren't named, such as most elements' outer s, or in no orbital, as between the atoms. At the conduction-band bottom it is so large that the named shells are a poor description. Most metals' empty p shells aren't projected on, so their neighbours' counts and shares take in part of that weight."]}, "run_times": {"this_property": ["Our DFT code, r²SCAN single point with density of states (15 atoms, 5×5×5 k-mesh, 11×11×11 k-mesh for the density of states): 11 s on 16 vCPUs (Intel Xeon)."]}}